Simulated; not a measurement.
{"formula": "Cu2O(SO4)", "space_group": "C2/m", "property": "relaxed structure and ground state", "method": {"name": "r²SCAN", "program": "ABINIT 10.8.3", "in_general": "The crystal is relaxed with density functional theory in ABINIT, a plane-wave PAW code, using r²SCAN, a meta-GGA functional, with spin. DFT starts from a learned potential's guess (PET-MAD or PET-OMat) where that lies near the starting structure, and from the starting structure too where the guess goes far. A few collinear magnetic orders are tried wherever a moment survives, and the relaxation keeps the starting symmetry unless such an order lowers it. All this is at 0 K, for perfectly ordered crystals, without zero-point energy, spin–orbit coupling, a Hubbard U or long-range dispersion forces. ABINIT's PAW files are the JTH set, which was made with PBE.", "caveats": ["With this program's PAW files, the formation energies of some oxides, nitrides and fluorides lay 0.04 to 0.07 eV per atom from another program's in tests."]}, "structure": {"cell": {"a": 9.369, "b": 6.315, "c": 7.661, "beta": 122.49}, "sites": [["Cu", "4e", 0.25, 0.25, 0], ["Cu", "4i", 0.0725, 0, 0.2189], ["S", "4i", 0.4017, 0, 0.6851], ["O", "4i", 0.1503, 0, 0.0216], ["O", "4i", 0.2972, 0, 0.4581], ["O", "4i", 0.3028, 0, 0.7805], ["O", "8j", 0.0136, 0.308, 0.7493]], "relaxed_in": "r²SCAN", "starting_structure": "a measured one from the Crystallography Open Database", "before_relaxation": {"space_group": "C2/m", "cell": {"a": 9.37, "b": 6.319, "c": 7.639, "beta": 122.34}, "sites": [["Cu", "4e", 0.25, 0.25, 0], ["Cu", "4i", 0.0721, 0, 0.2182], ["S", "4i", 0.3976, 0, 0.6843], ["O", "4i", 0.1514, 0, 0.0217], ["O", "4i", 0.2947, 0, 0.4593], ["O", "4i", 0.2962, 0, 0.7768], ["O", "8j", 0.0084, 0.3094, 0.7502]]}}, "values": {"volume_Å3_per_atom": 11.95, "density_g_per_cm3": 4.15, "formation_energy_eV_per_atom": -1.067, "band_gap_eV": 0.86, "least_direct_gap_eV": 0.93, "magnetic_order": "ferrimagnetic", "net_spin_moment_μB_per_formula_unit": 1.0, "largest_atomic_spin_moment_μB": 0.66}, "measured": ["Measured at an unlisted temperature: a = 9.370 Å, b = 6.319 Å, c = 7.639 Å and β = 122.34° (Effenberger, Monatshefte für Chemie - Chemical Monthly, 1985; COD 9009694). The relaxed volume is 0.1% larger. In the measured cell, the relaxed fractional coordinates put every atom within 0.06 Å of its measured place."], "notes_on_the_results": {"notes": ["Relaxed Cu₂O(SO₄): space group C2/m, 16 atoms in the primitive cell, 11.95 Å³ per atom, 4.15 g/cm³", "Neighbours: Cu1 has 6 O (2 at 1.89, 2 at 2.04 and 2 at 2.54 Å) [CuO₆ octahedron, uneven bonds, angles 80 to 100°]. Cu2 has 5 O at 1.90 to 2.17 Å [distorted CuO₅ trigonal bipyramid]. S has 4 O (1 at 1.46, 1 at 1.47 and 2 at 1.50 Å). O1 has 4 Cu (2 at 1.89, 1 at 1.90 and 1 at 2.00 Å). O2 has 1 S at 1.47 Å and 1 Cu at 1.91 Å (S–O–Cu 146°). O3 has 1 S at 1.46 Å and 2 Cu at 2.54 Å. O4 has 1 S at 1.50 Å and 2 Cu at 2.04 and 2.17 Å. The shortest Cu–Cu distance is 2.86 Å.", "Formation energy: −1.067 eV per atom, from fcc Cu (space group Fm-3m), orthorhombic S₈ (space group Fddd) and O₂ molecules.", "Magnetism: undecided, since the lowest states are too close to rank with confidence. One has opposed spins and no net moment, and the results here are for another, which is ferrimagnetic, with a net moment of 1.00 μB per formula unit (μ₀M = 0.122 T). Spins are parallel out to 2.86 Å, and opposed in half of the Cu1–Cu2 pairs at 3.00 Å and in all of the Cu1–Cu1 pairs at 3.16 Å. The moments within atomic spheres, whose radii are about 0.4 of each atom's shortest bond and so grow with it, are Cu1 0.66 and −0.61; Cu2 0.65; O1 0.20; O4 0.06 and −0.02 μB.", "No state is clearly lower than this one, of those found from 15 collinear starts. On the structure relaxed from parallel spins, rougher runs with fewer k-points give the states these energies in meV per Cu, by the share of pairs that are opposed: none of Cu2–Cu2 at 2.89 Å, half of Cu1–Cu2 at 2.98 Å, none of Cu1–Cu1 at 4.69 Å and none of Cu2–Cu2 at 4.93 Å, −8.0; this order (none of Cu2–Cu2 at 2.89 Å, half of Cu1–Cu2 at 2.98 Å, all of Cu1–Cu1 at 4.69 Å and none of Cu2–Cu2 at 4.93 Å), −6.6; none of Cu2–Cu2 at 2.89 Å, half of Cu1–Cu2 at 2.98 Å, none of Cu1–Cu1 at 4.69 Å and all of Cu2–Cu2 at 4.93 Å, −6.2; all of Cu2–Cu2 at 2.89 Å, none of Cu1–Cu2 at 2.98 Å, all of Cu1–Cu1 at 4.69 Å and all of Cu2–Cu2 at 4.93 Å, −3.5; parallel, 0. With each relaxed and with the full k-points, this state lies 10.0 meV per Cu below parallel spins. The gap depends on the order: in r²SCAN and on the same k-points, the other state, with opposed spins and no net moment, has a gap that is 0.23 eV wider. The list leaves out further states, from −5.5 up.", "This order shifts atoms by up to 0.03 Å, which is averaged out in the structure above. Before that averaging, Cu2 has 5 O at 1.90 to 2.20 Å.", "Band gap (r²SCAN): 0.86 eV, from the top of the valence bands at the zone-boundary point k = (1, 0, −0.5) in the majority spin to the bottom of the conduction bands at the zone-boundary point k = (1, 0, 0) in the other. The least direct gap within one spin is 0.93 eV, at the zone-boundary point k = (1, 0, 0). Here k is in the reciprocal axes of the conventional cell."]}, "run_times": {"this_calculation": ["ABINIT, r²SCAN single point, 21 runs: from 4.9 min (16 atoms, 48 k-points, light settings) to 47 min (32 atoms, 64 k-points, spin-polarised) on 16 vCPUs, summing to 6.7 h.", "The learned potential PET-OMat, finite-difference Hessian to precondition DFT's relaxation, 3 runs: from 8 s to 22 s (both of those: 16 atoms) on 4 vCPUs, summing to 51 s.", "ABINIT, r²SCAN relaxation, 3 runs (spin-polarised): from 29 min (16 atoms, 48 k-points, 4 steps) to 2.1 h (16 atoms, 48 k-points, 8 steps) on 16 vCPUs, summing to 3.6 h.", "ABINIT, r²SCAN single point with band energies (16 atoms, 128 k-points, bands at 394 k-points, spin-polarised): 87 min on 16 vCPUs (AMD EPYC).", "Together these used 188 vCPU-hours."]}}